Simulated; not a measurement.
{"formula": "Li3Cu2O4", "space_group": "C2/m", "property": "lattice thermal conductivity", "of": {"temperature_K": 300}, "method": {"name": "harmonic phonons by finite displacements in r²SCAN", "program": "Our DFT code for the forces and phonopy 4.13 for the interpolation, with our own scripts for the force constants and sums", "known_error": "In our tests of r²SCAN, 11 of 136 crystals with a measured structure had an imaginary mode, and in 7 crystals whose lowest mode was at 20i to 73i cm⁻¹, VASP's lay within 9 cm⁻¹ of it."}, "notes": ["The electrons are smeared by 0.15 eV, which weakens any anomaly that comes from the Fermi surface.", "The k-points can move a metal's low modes far: in our tests a denser mesh raised one by half in one metal, and made a large imaginary one real in another.", "The spectrum is that of this magnetic state, and weak moments that the real metal lacks could hide an instability.", "Wavevectors q are in the reciprocal axes of the conventional cell.", "The remaining notes are on the crystal's structure and ground state.", "Without a U, r²SCAN can turn an insulating oxide or halide with moments into a metal.", "r²SCAN can give a metal moments that are too large, or that the real one lacks, and can choose the wrong order."], "caution": "Some of these results are doubtful; see the notes after them.", "structure": {"cell": {"a": 9.961, "b": 2.754, "c": 7.176, "beta": 117.81}, "sites": [["Li", "2a", 0, 0, 0], ["Li", "4i", 0.3587, 0, 0.629], ["Cu", "4i", 0.155, 0, 0.7663], ["O", "4i", 0.2588, 0, 0.322], ["O", "4i", 0.4382, 0, 0.1578]], "relaxed_in": "r²SCAN", "starting_structure": "a measured one from the Crystallography Open Database"}, "values": {"conductivity_W_per_m_K": null}, "ground_state": {"method": "r²SCAN", "program": "our DFT code", "energy_above_hull_meV_per_atom": 8, "magnetic_order": "ferromagnetic", "kind_of_order_is_decided_in_this_method": false}, "notes_on_the_results": {"notes": ["No conductivity was calculated, since the Boltzmann equation needs every phonon to be real.", "The imaginary modes weren't calculated again with more k-points, although too few can make one where the bands are steep.", "There are imaginary modes at 12 of the 14 wavevectors that were calculated. The lowest calculated mode is 183i cm⁻¹ at q = (1/2, 1/2, 1/2). It has 94% of its kinetic energy on O, and moves the atoms mostly along b. O moves furthest. So in r²SCAN the crystal would distort at 0 K, but that functional can invent such a mode in a magnetic metal. In our test it gave a stable ferromagnet (hcp Co) a mode of about 250i cm⁻¹ in two codes, where PBEsol has a real one at 266 cm⁻¹.", "The remaining notes are on the crystal's structure and ground state.", "Learned potentials relaxed some other structures of this formula and put them higher, and DFT didn't calculate them, so one may still be lower.", "The magnetic order is undecided, since the lowest states are too close to rank with confidence."]}, "run_times": {"this_property": ["Our DFT code, r²SCAN single point, 170 runs (spin-polarised): from 19 s (9 atoms, 768 k-points) to 2.9 min (36 atoms, 192 k-points) on 16 vCPUs, summing to 3.6 h.", "phonopy, phonon spectrum and thermal properties from given force constants (9 atoms): 2 s on 4 vCPUs (AMD EPYC).", "phonopy, phonon density of states from given force constants (9 atoms): 2 s on 4 vCPUs (AMD EPYC).", "Together these used 57 vCPU-hours."]}}